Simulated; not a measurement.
{"formula": "Ba2Pt3ZnGa4", "space_group": "P-4m2", "property": "Bader charges", "method": {"name": "r²SCAN, with Bader's analysis of the density", "program": "our DFT code", "known_error": "In our tests on over 100 crystals, our DFT code's and VASP's mean charges of an element differed by 0.01 e in the median, and by about 0.3 e at most, in perchlorates, where our DFT code's match a calculation with all the electrons."}, "notes": ["Sites are numbered by element in the order of the structure's list, and are given only where an element's atoms differ by 0.05 e or more.", "A Bader charge is not an oxidation state: in a salt it's usually smaller, and in an alloy it also counts how the atoms share the space.", "Our own script averages the atoms' charges, and gives any maximum of the density on a bond between two like atoms of a non-metal or metalloid to those atoms.", "Electrons between the atoms, as in an electride, count as an atom's unless the density has a maximum there.", "The values leave out spin–orbit coupling."], "values": {"mean_charges_e": {"Ba": 1.29, "Pt": -1.26, "Zn": -0.05, "Ga": 0.31}, "charges_of_unlike_sites_e": {"Pt1": -1.13, "Pt2": -1.32, "Ga1": 0.49, "Ga2": 0.48, "Ga3": 0.14}, "mean_basin_volumes_Å3": {"Ba": 24.4, "Pt": 26.7, "Zn": 17.5, "Ga": 16.5}}, "structure": {"cell": {"a": 4.496, "c": 10.497}, "sites": [["Ba", "2g", 0, 0.5, 0.2487], ["Pt", "1a", 0, 0, 0], ["Pt", "2g", 0, 0.5, 0.6223], ["Zn", "1b", 0.5, 0.5, 0], ["Ga", "1c", 0.5, 0.5, 0.5], ["Ga", "1d", 0, 0, 0.5], ["Ga", "2g", 0, 0.5, 0.8761]], "relaxed_in": "r²SCAN", "starting_structure": "a calculated one from the Alexandria database"}, "ground_state": {"method": "r²SCAN", "program": "our DFT code", "energy_above_hull_meV_per_atom": 43, "magnetic_order": "none"}, "run_times": {"this_property": ["Our DFT code, r²SCAN single point with Bader charges (10 atoms, 432 k-points): 44 s on 4 vCPUs (AMD EPYC)."]}}